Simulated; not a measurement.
{"formula": "NaZnPO4", "space_group": "P2_1/c", "property": "phonon spectrum", "method": {"name": "harmonic phonons by finite displacements in r²SCAN", "program": "The DFT code for the forces and phonopy 4.13 for the interpolation, with our own scripts for the force constants and sums", "known_error": "In our tests of r²SCAN on insulators without moments, the highest optical frequency at Γ, without any longitudinal shift, was typically 1.3% from the measured one (91 crystals) and the entropy at 298 K 1.2% (62), with nine in ten within about 6 and 4%, but one soft polar mode was 30% too low."}, "notes": ["The force constants are from frozen waves at 8 distinct wavevectors, on a superlattice that is at least 10 Å across.", "The LO–TO splitting is from Born charges and ε∞ found by perturbation theory with r²SCAN.", "The optical frequencies at Γ are without the shift of the longitudinal modes.", "The sums over the modes are given whether or not the crystal survives to each temperature, and leave out anharmonicity and thermal expansion.", "An instability between the calculated wavevectors could be missed, as could a weak one to a uniform strain.", "The Debye temperature is that of a Debye spectrum with the same mean frequency, and can lie far from the usual one, which rests on the sound waves.", "The dispersion's lines are in the reciprocal axes of the conventional cell, and run from Γ up to the wave that doubles the primitive cell. A point with * is interpolated, which is least sure for the lowest branches, and can make a real mode imaginary. At ζ = 0 the longitudinal modes have their shift for that direction.", "Wavevectors q are in the reciprocal axes of the conventional cell.", "The remaining notes are on the crystal's structure and ground state.", "The gap in r²SCAN is typically 20 to 30% too narrow, by our tests."], "values": {"has_imaginary_modes": false, "highest_frequency_cm-1": 1161, "optical_frequencies_at_gamma_cm-1": [67, 73, 76, 77, 85, 89, 98, 116, 117, 120, 125, 131, 135, 139, 142, 145, 150, 151, 157, 161, 170, 171, 186, 192, 192, 215, 216, 217, 219, 225, 243, 246, 259, 275, 277, 280, 284, 333, 334, 342, 344, 361, 366, 366, 368, 391, 393, 399, 406, 508, 515, 516, 516, 522, 524, 533, 535, 597, 598, 602, 606, 636, 643, 647, 661, 958, 959, 960, 960, 999, 1000, 1008, 1035, 1039, 1043, 1050, 1054, 1055, 1090, 1108, 1151], "highest_longitudinal_frequency_at_gamma_cm-1": 1161, "frequencies_at_zone_boundary_cm-1": {"q = (0, 1/2, 0)": [39, 39, 49, 49, 71, 71, 89, 89, 90, 90, 107, 107, 124, 124, 133, 133, 144, 144, 148, 148, 154, 154, 170, 170, 174, 174, 192, 192, 218, 218, 221, 221, 242, 242, 255, 255, 278, 278, 288, 288, 334, 334, 343, 343, 364, 364, 368, 368, 396, 396, 408, 408, 512, 512, 517, 517, 526, 526, 536, 536, 598, 598, 605, 605, 642, 642, 656, 656, 958, 958, 961, 961, 1000, 1000, 1035, 1035, 1043, 1043, 1051, 1051, 1075, 1075, 1157, 1157], "q = (0, 0, 1/2)": [53, 53, 68, 68, 74, 74, 84, 84, 93, 93, 116, 116, 118, 118, 126, 126, 150, 150, 159, 159, 166, 166, 171, 171, 177, 177, 192, 192, 208, 208, 218, 218, 226, 226, 239, 239, 274, 274, 283, 283, 337, 337, 356, 356, 364, 364, 369, 369, 391, 391, 404, 404, 512, 512, 517, 517, 526, 526, 534, 534, 600, 600, 605, 605, 642, 642, 659, 659, 956, 956, 964, 964, 1002, 1002, 1030, 1030, 1045, 1045, 1053, 1053, 1093, 1093, 1132, 1132], "q = (1/2, 0, 0)": [59, 62, 64, 67, 74, 79, 81, 83, 97, 99, 108, 113, 118, 119, 130, 131, 138, 138, 149, 149, 156, 158, 167, 180, 189, 191, 193, 196, 209, 214, 222, 222, 225, 227, 232, 245, 279, 279, 282, 288, 340, 345, 348, 348, 366, 370, 372, 376, 388, 396, 397, 397, 508, 513, 516, 517, 529, 531, 532, 533, 603, 603, 604, 608, 641, 644, 649, 652, 954, 958, 961, 961, 1004, 1006, 1009, 1022, 1053, 1056, 1067, 1070, 1106, 1112, 1114, 1134], "q = (0, 1/2, 1/2)": [60, 60, 66, 66, 76, 76, 82, 82, 94, 94, 115, 115, 128, 128, 129, 129, 145, 145, 147, 147, 167, 167, 173, 173, 177, 177, 193, 193, 210, 210, 213, 213, 230, 230, 239, 239, 274, 274, 284, 284, 342, 342, 348, 348, 364, 364, 369, 369, 397, 397, 397, 397, 513, 513, 518, 518, 526, 526, 533, 533, 599, 599, 605, 605, 644, 644, 657, 657, 956, 956, 964, 964, 1005, 1005, 1030, 1030, 1048, 1048, 1051, 1051, 1082, 1082, 1140, 1140], "q = (1/2, 1/2, 1/2)": [63, 63, 64, 64, 88, 88, 97, 97, 103, 103, 104, 104, 113, 113, 119, 119, 141, 141, 144, 144, 160, 160, 163, 163, 178, 178, 187, 187, 210, 210, 220, 220, 243, 243, 246, 246, 281, 281, 293, 293, 345, 345, 346, 346, 370, 370, 372, 372, 392, 392, 399, 399, 513, 513, 515, 515, 530, 530, 532, 532, 604, 604, 604, 604, 645, 645, 647, 647, 957, 957, 960, 960, 1011, 1011, 1014, 1014, 1053, 1053, 1064, 1064, 1117, 1117, 1124, 1124], "q = (1/2, 0, 1/2)": [63, 63, 67, 67, 74, 74, 81, 81, 102, 102, 104, 104, 121, 121, 124, 124, 140, 140, 151, 151, 156, 156, 166, 166, 184, 184, 190, 190, 209, 209, 219, 219, 243, 243, 243, 243, 275, 275, 297, 297, 344, 344, 346, 346, 368, 368, 373, 373, 392, 392, 400, 400, 513, 513, 515, 515, 530, 530, 533, 533, 604, 604, 605, 605, 641, 641, 650, 650, 958, 958, 960, 960, 1004, 1004, 1020, 1020, 1052, 1052, 1064, 1064, 1116, 1116, 1124, 1124], "q = (1/2, 1/2, 0)": [65, 65, 75, 75, 81, 81, 89, 89, 101, 101, 104, 104, 116, 116, 124, 124, 136, 136, 145, 145, 165, 165, 169, 169, 180, 180, 201, 201, 211, 211, 223, 223, 227, 227, 242, 242, 277, 277, 288, 288, 342, 342, 349, 349, 369, 369, 373, 373, 392, 392, 397, 397, 511, 511, 516, 516, 530, 530, 532, 532, 603, 603, 606, 606, 646, 646, 648, 648, 955, 955, 961, 961, 1007, 1007, 1017, 1017, 1053, 1053, 1069, 1069, 1109, 1109, 1125, 1125]}, "dispersion_cm-1": {"(ζ, 0, 0)": {"ζ = 0": [0, 0, 0, 67, 73, 76, 77, 85, 89, 98, 116, 117, 120, 125, 131, 135, 139, 142, 146, 150, 154, 157, 161, 171, 177, 187, 191, 192, 216, 217, 219, 220, 225, 243, 251, 259, 275, 277, 284, 308, 333, 334, 344, 355, 362, 366, 366, 368, 391, 393, 400, 406, 513, 515, 516, 516, 524, 526, 533, 535, 597, 598, 602, 606, 636, 647, 654, 661, 959, 960, 960, 964, 999, 1008, 1029, 1035, 1039, 1050, 1054, 1055, 1090, 1101, 1108, 1154], "ζ = 1/4*": [43, 47, 64, 75, 78, 83, 90, 92, 96, 98, 106, 110, 120, 121, 127, 127, 134, 136, 139, 145, 153, 157, 169, 172, 182, 184, 193, 198, 203, 206, 223, 227, 229, 237, 241, 242, 277, 281, 288, 298, 340, 340, 344, 350, 363, 368, 370, 372, 389, 394, 398, 402, 509, 512, 515, 517, 528, 529, 533, 534, 600, 600, 604, 605, 638, 643, 656, 656, 957, 957, 960, 964, 1002, 1006, 1020, 1026, 1051, 1052, 1056, 1069, 1103, 1105, 1116, 1134], "ζ = 1/2": [59, 62, 64, 67, 74, 79, 81, 83, 97, 99, 108, 113, 118, 119, 130, 131, 138, 138, 149, 149, 156, 158, 167, 180, 189, 191, 193, 196, 209, 214, 222, 222, 225, 227, 232, 245, 279, 279, 282, 288, 340, 345, 348, 348, 366, 370, 372, 376, 388, 396, 397, 397, 508, 513, 516, 517, 529, 531, 532, 533, 603, 603, 604, 608, 641, 644, 649, 652, 954, 958, 961, 961, 1004, 1006, 1009, 1022, 1053, 1056, 1067, 1070, 1106, 1112, 1114, 1134]}, "(0, ζ, 0)": {"ζ = 0": [0, 0, 0, 67, 73, 77, 77, 85, 89, 98, 116, 117, 120, 125, 131, 138, 139, 142, 145, 151, 156, 157, 162, 170, 171, 186, 191, 192, 215, 216, 219, 225, 243, 244, 246, 265, 275, 280, 284, 290, 333, 334, 342, 344, 361, 366, 366, 371, 393, 399, 406, 410, 508, 515, 516, 516, 522, 533, 533, 535, 597, 601, 602, 606, 643, 645, 647, 661, 958, 959, 960, 963, 999, 1000, 1035, 1035, 1039, 1043, 1054, 1055, 1057, 1090, 1151, 1161], "ζ = 1/4*": [20, 25, 38, 56, 70, 77, 82, 85, 92, 95, 109, 118, 120, 127, 130, 136, 138, 141, 147, 151, 154, 161, 163, 166, 174, 183, 190, 192, 217, 218, 219, 224, 242, 243, 250, 262, 277, 280, 285, 289, 333, 334, 342, 344, 362, 365, 367, 370, 394, 398, 407, 410, 509, 514, 516, 517, 523, 529, 535, 535, 597, 599, 603, 605, 643, 643, 651, 659, 958, 959, 960, 962, 999, 1000, 1035, 1035, 1040, 1043, 1051, 1053, 1064, 1085, 1153, 1160], "ζ = 1/2": [39, 39, 49, 49, 71, 71, 89, 89, 90, 90, 107, 107, 124, 124, 133, 133, 144, 144, 148, 148, 154, 154, 170, 170, 174, 174, 192, 192, 218, 218, 221, 221, 242, 242, 255, 255, 278, 278, 288, 288, 334, 334, 343, 343, 364, 364, 368, 368, 396, 396, 408, 408, 512, 512, 517, 517, 526, 526, 536, 536, 598, 598, 605, 605, 642, 642, 656, 656, 958, 958, 961, 961, 1000, 1000, 1035, 1035, 1043, 1043, 1051, 1051, 1075, 1075, 1157, 1157]}, "(0, 0, ζ)": {"ζ = 0": [0, 0, 0, 67, 73, 76, 77, 85, 89, 98, 117, 118, 120, 125, 131, 135, 139, 142, 146, 150, 157, 161, 164, 170, 171, 187, 191, 192, 215, 216, 217, 219, 225, 243, 249, 259, 275, 277, 284, 285, 333, 334, 344, 357, 366, 366, 368, 372, 391, 393, 404, 406, 508, 515, 516, 516, 524, 526, 533, 535, 598, 602, 604, 606, 636, 647, 656, 661, 959, 960, 960, 964, 999, 1008, 1025, 1035, 1039, 1050, 1054, 1055, 1090, 1099, 1108, 1153], "ζ = 1/4*": [30, 34, 56, 70, 74, 77, 78, 86, 88, 100, 108, 117, 119, 123, 128, 133, 139, 150, 151, 158, 159, 165, 166, 171, 173, 182, 191, 194, 211, 215, 216, 218, 223, 238, 245, 247, 274, 275, 282, 286, 335, 337, 349, 357, 364, 366, 369, 371, 391, 392, 404, 405, 509, 514, 517, 517, 525, 526, 533, 534, 598, 601, 605, 606, 638, 646, 657, 660, 956, 957, 963, 965, 999, 1006, 1026, 1034, 1041, 1048, 1053, 1055, 1090, 1098, 1117, 1146], "ζ = 1/2": [53, 53, 68, 68, 74, 74, 84, 84, 93, 93, 116, 116, 118, 118, 126, 126, 150, 150, 159, 159, 166, 166, 171, 171, 177, 177, 192, 192, 208, 208, 218, 218, 226, 226, 239, 239, 274, 274, 283, 283, 337, 337, 356, 356, 364, 364, 369, 369, 391, 391, 404, 404, 512, 512, 517, 517, 526, 526, 534, 534, 600, 600, 605, 605, 642, 642, 659, 659, 956, 956, 964, 964, 1002, 1002, 1030, 1030, 1045, 1045, 1053, 1053, 1093, 1093, 1132, 1132]}}, "density_of_states": {"bin_width_cm-1": 100, "percent_of_modes": [11, 22, 14, 13, 1, 10, 9, 0, 0, 5, 11, 4]}, "mean_frequency_cm-1": 436, "mean_frequency_by_element_cm-1": {"Na": 194, "Zn": 188, "P": 643, "O": 506}, "debye_temperature_of_the_mean_frequency_K": 836, "widest_gap_cm-1": 293, "branch_groups": [{"branches": 36, "range_cm-1": [0, 267], "kinetic_energy_percent": {"O": 36, "Na": 30, "Zn": 27}}, {"branches": 4, "range_cm-1": [273, 318], "kinetic_energy_percent": {"O": 44, "Na": 21, "P": 18, "Zn": 17}}, {"branches": 8, "range_cm-1": [333, 376], "kinetic_energy_percent": {"O": 76, "Zn": 12}}, {"branches": 4, "range_cm-1": [388, 410], "kinetic_energy_percent": {"O": 82, "Zn": 12}}, {"branches": 8, "range_cm-1": [508, 536], "kinetic_energy_percent": {"O": 83, "P": 15}}, {"branches": 4, "range_cm-1": [597, 612], "kinetic_energy_percent": {"O": 76, "P": 21}}, {"branches": 4, "range_cm-1": [636, 661], "kinetic_energy_percent": {"O": 78, "P": 20}}, {"branches": 4, "range_cm-1": [954, 965], "kinetic_energy_percent": {"O": 90}}, {"branches": 12, "range_cm-1": [999, 1161], "kinetic_energy_percent": {"O": 62, "P": 38}}], "zero_point_energy_meV_per_atom": 81.0, "vibrational_free_energy_meV_per_atom": {"50 K": 81, "100 K": 79, "200 K": 69, "298 K": 51, "600 K": -34, "1000 K": -201}, "vibrational_entropy_J_per_K_mol_atoms": {"50 K": 1.8, "100 K": 5.9, "200 K": 13.6, "298 K": 19.9, "600 K": 33.8, "1000 K": 45.6}, "isochoric_heat_capacity_J_per_K_mol_atoms": {"50 K": 3.7, "100 K": 8.4, "200 K": 14.1, "298 K": 17.4, "600 K": 22.0, "1000 K": 23.7}, "isochoric_specific_heat_at_298_K_J_per_g_K": 0.664, "mean_on_site_force_constant_N_per_m": {"Na": 58, "Zn": 192, "P": 1022, "O": 345}, "rms_displacement_along_one_axis_at_298_K_Å": {"Na": 0.128, "Zn": 0.101, "P": 0.09, "O": 0.124}, "rms_displacement_along_one_axis_at_0_K_Å": {"Na": 0.067, "Zn": 0.045, "P": 0.043, "O": 0.064}, "rms_displacement_by_axis_at_298_K_Å": {"Na": {"a": 0.13, "b": 0.139, "c": 0.118}, "Zn": {"a": 0.106, "b": 0.101, "c": 0.099}, "P": {"a": 0.092, "b": 0.092, "c": 0.086}, "O": {"a": 0.132, "b": 0.129, "c": 0.117}}}, "structure": {"cell": {"a": 5.201, "b": 9.957, "c": 8.991, "beta": 124.95}, "sites": [["Na", "4e", 0.2007, 0.1164, 0.4841], ["Zn", "4e", 0.3019, 0.6699, 0.5068], ["P", "4e", 0.4202, 0.0983, 0.2195], ["O", "4e", 0.1126, 0.1265, 0.202], ["O", "4e", 0.3055, 0.6441, 0.087], ["O", "4e", 0.4164, 0.1745, 0.0701], ["O", "4e", 0.4724, 0.553, 0.714]], "relaxed_in": "r²SCAN", "starting_structure": "a calculated one from the Materials Project"}, "ground_state": {"method": "r²SCAN", "program": "dft", "energy_above_hull_meV_per_atom": 0, "magnetic_order": "none"}, "notes_on_the_results": {"notes": ["The zone's boundary is listed only where a wave doubles the cell. The softest mode there has 37% of its kinetic energy on Zn, 36% on O, 17% on P and 11% on Na, and moves the atoms mostly along a."]}, "run_times": {"this_property": ["r²SCAN single point (28 atoms, 32 k-points): 22 s on 4 vCPUs (AMD EPYC).", "r²SCAN single point, 189 runs: from 6 s (28 atoms, 32 k-points) to 26 s (56 atoms, 16 k-points) on 16 vCPUs (AMD EPYC), summing to 51 min.", "r²SCAN DFPT permittivity and Born charges with their ground state (28 atoms, 24 k-points, further k-points of its own for the field's response): 23 s on 16 vCPUs (AMD EPYC).", "phonopy, phonon spectrum and thermal properties from given force constants (28 atoms): 7 s on 4 vCPUs (AMD EPYC).", "phonopy, phonon density of states from given force constants (28 atoms): 4 s on 4 vCPUs (AMD EPYC).", "phonopy, phonon dispersion from given force constants (28 atoms): 2 s on 4 vCPUs (AMD EPYC).", "Together these used 14 vCPU-hours."]}}